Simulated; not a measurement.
{"formula": "Ge4SiS6", "space_group": "Cc", "property": "surface energy and band edges", "of": {"face": "(2 0 -1)", "terminations": ["Ge, with Ge at 0.81 Å, S at 0.91 Å, half a plane of S at 1.07 Å and S at 1.46 Å beneath it as cut", "half a plane of S, with GeS at 0.61 Å and SiS at 1.41 Å beneath it as cut"]}, "method": {"name": "r²SCAN+rVV10 on a slab", "program": "dft"}, "notes": ["The cut isn't flat, but goes round some atoms.", "The cut breaks 1.3 Ge–S (2.49 Å) bonds per nm², besides 1.3 Ge–S (3.14 Å) contacts, for the two new faces together.", "The slab's two sides differ, so its energy and stress are their means, and any pair of numbers is in the order of the terminations.", "The slab is bare and stoichiometric. A learned potential (PET-OMat) chose its cut.", "The remaining notes are on the crystal's structure and ground state.", "The gap in r²SCAN+rVV10 is typically 20 to 30% too narrow, by our tests."], "caution": "Some of these results are doubtful; see the notes after them.", "structure": {"cell": {"a": 13.762, "b": 6.585, "c": 12.298, "beta": 110.94}, "sites": [["Ge", "4a", 0, 0.0534, 0], ["Ge", "4a", 0.0424, 0.3742, 0.2851], ["Ge", "4a", 0.2261, 0.2797, 0.7194], ["Ge", "4a", 0.3701, 0.0943, 0.0613], ["Si", "4a", 0.3175, 0.2331, 0.2897], ["S", "4a", 0.0644, 0.2469, 0.4642], ["S", "4a", 0.2306, 0.2474, 0.11], ["S", "4a", 0.2505, 0.0004, 0.8622], ["S", "4a", 0.3068, 0.4968, 0.3863], ["S", "4a", 0.3717, 0.2288, 0.6609], ["S", "4a", 0.4812, 0.2301, 0.3225]], "relaxed_in": "r²SCAN+rVV10", "starting_structure": "a calculated one from the Alexandria database", "slab": {"atoms": 66, "thickness_A": 20.2, "surface_cell": {"a": 6.58, "b": 12.2, "gamma": 74.4}}}, "values": {"mean_surface_energy_J_per_m2": null, "ionisation_energy_eV": null, "electron_affinity_eV": null}, "ground_state": {"method": "r²SCAN+rVV10", "program": "dft", "energy_above_hull_meV_per_atom": 123, "magnetic_order": "none"}, "notes_on_the_results": {"notes": ["As cut, the slab has an electric field inside, from a polar cut or from charge that passes between its sides, and it wasn't relaxed. Another termination of this face needn't have one. Such a field tilts a slab's levels, and makes its energy depend on its thickness. So its figures are unreliable, and none is given as a value."], "on_the_method": {"known_error": "None applies, since it gives no value."}}, "run_times": {"this_property": ["The learned potential PET-OMat, first guess at the structure, which DFT may not use (22 atoms): 12 s on 4 vCPUs (Intel Xeon).", "The learned potential PET-OMat, screening and relaxations of candidate slabs, 5 runs (at most 128 atoms): from 53 s (1 face) to 5.8 min (14 faces) on 16 vCPUs, summing to 13 min.", "r²SCAN+rVV10 single point, 26 runs: from 9 s (22 atoms, 32 k-points) to 7.8 min (110 atoms, 36 k-points, cell with vacuum) on 16 vCPUs (AMD EPYC), summing to 47 min.", "r²SCAN+rVV10 single point (44 atoms, 2 k-points, cell with vacuum): 24 s on 4 vCPUs (AMD EPYC).", "r²SCAN+rVV10 relaxation in a fixed cell, 2 runs (6 k-points, cell with vacuum, 6 steps): 31 s (44 atoms) and 57 s (66 atoms) on 16 vCPUs (AMD EPYC).", "r²SCAN+rVV10 single point with band energies (66 atoms, 8 k-points, bands at 14 k-points, cell with vacuum): 91 s on 16 vCPUs (AMD EPYC).", "r²SCAN+rVV10 single point with band energies, 2 runs (22 atoms, bands at 1 k-point): 15 s (15 k-points) and 19 s (24 k-points) on 4 vCPUs (AMD EPYC).", "HSE06 single point with band energies (22 atoms, 24 k-points, bands at 3 k-points): 19 s on 32 vCPUs (AMD EPYC).", "HSE06 single point (44 atoms, 2 k-points, cell with vacuum): 30 s on 16 vCPUs (AMD EPYC).", "Together these used 17 vCPU-hours.", "These runs were for 7 cuts of its faces together."]}}